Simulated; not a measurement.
{"formula": "KBr", "space_group": "Fm-3m", "property": "sound speeds, the Debye temperature, and rough estimates of the thermal conductivity", "method": {"name": "Christoffel's equation for sound, starting from the crystal as relaxed in LAK", "program": "VASP 6.6.1", "run_in": "LAK", "by_quantity": ["Debye temperature, longitudinal speed of sound, transverse speed of sound: LAK, from the elastic constants"], "in_general": "The elastic constants, from strained cells in the ground state's own method, give the speeds and the Debye temperature. Cahill's model gives the conductivity of a glass, and Slack's formula a rough one for the crystal, with no scattering calculated and the anharmonicity guessed from Poisson's ratio. In our test on 51 measured crystals, with r²SCAN's elastic constants, Slack's was typically off by a factor of 2.6, either way. The ground state's own program gives the stresses. Our own scripts fit the elastic constants to them, and apply the published formulas."}, "values": {"longitudinal_sound_speed_of_a_polycrystal_in_km/s": 3.4, "shear_sound_speed_of_a_polycrystal_in_km/s": 1.86, "Debye_mean_of_the_sound_speeds_in_km/s": 1.97, "highest_sound_speed_in_any_direction_in_km/s": 4.13, "lowest_sound_speed_in_any_direction_in_km/s": 1.39, "acoustic_impedance_of_a_polycrystal_in_MRayl": 9.6, "Debye_temperature_from_the_elastic_constants_in_K": 179, "least_lattice_thermal_conductivity_at_300_K_by_Cahill's_model_in_W/(m_K)": 0.36, "lattice_thermal_conductivity_at_300_K_by_Slack's_formula_in_W/(m_K)": 2.6}, "structure": {"cell": {"a": 6.546}, "sites": [["K", "4a", 0, 0, 0], ["Br", "4b", 0.5, 0.5, 0.5]], "relaxed_in": "LAK", "starting_structure": "a measured one from the Crystallography Open Database"}, "notes_on_the_results": {"notes": ["Sound, from the elastic constants by VASP's LAK: in a polycrystal 3.40 km/s lengthwise and 1.86 in shear, from a bulk modulus of 19.5 GPa, a shear modulus of 9.8 GPa and a density of 2.82 g/cm³. Its acoustic impedance is 9.6 MRayl.", "The three waves' speeds in km/s are 4.13, 1.39 and 1.39 along a. Over all directions they range from 1.39 to 4.13.", "Debye temperature: 179 K, from a mean speed of 1.97 km/s, which is over the single crystal's directions and weights the slowest waves most.", "Cahill's model gives 0.36 W/(m K) at 300 K for the conductivity that its lattice would have as a glass, which is roughly the least that it could have.", "Slack's formula gives 2.6 W/(m K) at 300 K, for 2 atoms in the primitive cell and a Grüneisen parameter of 1.69, which is only guessed from Poisson's ratio, 0.29. No scattering of phonons was calculated."]}, "run_times": {"this_calculation": ["The learned potential PET-OMat, finite-difference Hessian to precondition DFT's relaxation, 2 runs (2 atoms): 1 s each on 4 vCPUs (AMD EPYC).", "VASP, LAK relaxation in a fixed cell for the elastic constants, 2 runs (2 atoms, 7×7×7 k-mesh, 1 step): 38 s each on 4 vCPUs (AMD EPYC).", "Together these used 5.2 vCPU-minutes."]}}